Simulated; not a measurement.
{"formula": "Ti2MnIr2AuAl2", "space_group": "P-4m2", "property": "plasma frequency and Fermi velocity", "method": {"name": "r²SCAN", "program": "The DFT code and BoltzTraP2 26.3.1", "known_error": "In our tests on 28 metals, its plasma frequencies missed the measured ones by 13% in the median and were mostly too high, most of all in the magnets Fe and FeSn, at 1.7 and 2.6 times the measured."}, "notes": ["BoltzTraP2 interpolated the bands from 168 irreducible k-points. The sums over the Fermi surface are at 300 K, without spin–orbit coupling. The plasma frequency is Drude's, unscreened. All electrons are taken to have one mean free path λ, which isn't calculated. Correlations that make electrons heavier are left out."], "structure": {"cell": {"a": 4.271, "c": 6.255}, "sites": [["Ti", "2g", 0, 0.5, 0.2319], ["Mn", "1a", 0, 0, 0], ["Ir", "1b", 0.5, 0.5, 0], ["Ir", "1d", 0, 0, 0.5], ["Au", "1c", 0.5, 0.5, 0.5], ["Al", "2g", 0, 0.5, 0.7601]], "relaxed_in": "r²SCAN", "starting_structure": "a calculated one from the Open Quantum Materials Database"}, "values": {"plasma_frequency_eV": 3.29, "rms_fermi_velocity_1e5_m_per_s": 4.43, "resistivity_times_mean_free_path_1e-16_ohm_m2": 21.1, "lowest_plasma_frequency_eV": 3.24, "highest_plasma_frequency_eV": 3.38, "resistivity_times_mean_free_path_along_best_axis_1e-16_ohm_m2": 19.4, "resistivity_times_mean_free_path_along_worst_axis_1e-16_ohm_m2": 22.0}, "ground_state": {"method": "r²SCAN", "program": "dft", "energy_above_hull_meV_per_atom": 80, "magnetic_order": "none"}, "notes_on_the_results": {"notes": ["The plasma frequency is 3.24 eV in the ab plane and 3.38 along c, with a root mean square of 3.29. On their own k-mesh, these sums have 0.30 states per eV and atom at the Fermi level.", "The resistivity times λ is 22.0 × 10⁻¹⁶ Ω m² in the ab plane and 19.4 along c, with a harmonic mean of 21.1."]}, "run_times": {"this_property": ["r²SCAN single point with band energies, 2 runs (8 atoms, 392 k-points): 16 s (bands at 75 k-points) and 18 s (bands at 168 k-points) on 4 vCPUs (AMD EPYC).", "r²SCAN single point with band energies (8 atoms, 392 k-points, bands at 320 k-points): 16 s on 16 vCPUs (AMD EPYC).", "BoltzTraP2, band interpolation and Boltzmann transport, 2 runs (8 atoms, 6 bands): 4 s (75 irreducible k-points) and 4 s (168 irreducible k-points) on 4 vCPUs (AMD EPYC).", "Together these used 7.1 vCPU-minutes."]}}